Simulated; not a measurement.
{"formula": "PrAl2Si2", "space_group": "P-3m1", "property": "relaxed structure and formation energy", "method": {"name": "r²SCAN", "program": "our DFT code", "known_error": "On compounds of trivalent lanthanides with 4f in the core in our tests, it missed measured volumes by 1.5% and five formation enthalpies by 0.1 eV per atom on average. Its competing phases and elements may have used one too. Put on one zero, their energies agreed within 0.13 meV per atom in nine of ten, but about one magnetic run in fifty ended in another state."}, "notes": ["A learned potential took the relaxation's first steps, and DFT finished it. No distortion of lower symmetry was looked for, except any that an order of spins or orbitals brings, so the crystal may be unstable against one.", "The hull is built from a list of measured and predicted phases of these elements, in the same method. Most of those were relaxed by a learned potential and then loosely by DFT, which in a few left the potential's cell as it was.", "The states at the Fermi level are averaged over about 0.1 eV.", "The formation energy is relative to double hcp Pr, fcc Al and diamond Si.", "Our list of phases has no other structure of this formula, so none was compared.", "Pr is calculated as trivalent, with its 4f electrons held in the core, so their moment and levels are left out. Its PAW file is pslibrary's, regenerated with an added f projector that was set by agreement with VASP.", "Holding 4f in the core leaves false steps in formation energy from one lanthanide to the next. The energy above the hull mostly cancels these steps. A frozen 4f shell overstates the lanthanides' contraction. In our r²SCAN tests against measured cells, insulators' volumes were typically 2% too large with Pr or Nd and 1 to 2% too small with Dy to Tm, against 0.5% too large with Y, La or Lu."], "structure": {"cell": {"a": 4.218, "c": 6.92}, "sites": [["Pr", "1a", 0, 0, 0], ["Al", "2d", "1/3", "2/3", 0.3627], ["Si", "2d", "1/3", "2/3", 0.7276]], "relaxed_in": "r²SCAN", "before_relaxation": {"source": "a calculated one from the Materials Project", "space_group": "P-3m1", "cell": {"a": 4.215, "c": 6.921}, "sites": [["Pr", "1a", 0, 0, 0], ["Al", "2d", "1/3", "2/3", 0.3621], ["Si", "2d", "1/3", "2/3", 0.7275]]}}, "values": {"formation_energy_eV_per_atom": -0.433, "energy_above_hull_meV_per_atom": 7, "band_gap_eV": 0.0, "states_at_fermi_level_per_eV_per_atom": 0.34, "unenhanced_sommerfeld_coefficient_mJ_per_K2_per_mol_of_atoms": 0.81, "density_g_per_cm3": 3.91, "volume_Å3_per_atom": 21.32, "magnetic_order_without_4f_moments": "none", "dimensions_of_bonding": 3, "is_polar": false, "nearest_neighbours_Å": {"Al–Si": 2.51, "Pr–Si": 3.08}, "neighbours": {"Pr": "6 Si at 3.08 Å and 6 Al at 3.50 Å", "Al": "4 Si (3 at 2.51 and 1 at 2.53 Å), 3 Al at 3.09 Å and 3 Pr at 3.50 Å", "Si": "4 Al (3 at 2.51 and 1 at 2.53 Å) and 3 Pr at 3.08 Å"}, "shortest_distances_of_other_pairs_Å": {"Si–Si": 3.98}, "lowest_mixture_of_other_formulas": [{"formula": "PrAlSi", "space_group": "I4_1md", "share_of_atoms": 0.6, "formation_energy_eV_per_atom": -0.733, "structure_is_by_analogy": true}, {"formula": "Al", "share_of_atoms": 0.2}, {"formula": "Si", "share_of_atoms": 0.2}], "energy_above_that_mixture_meV_per_atom": 7}, "notes_on_the_results": {"notes": ["The relaxed crystal is itself among the listed phases, one from the Materials Project, and the Materials Project or the COD lists a sample in its space group.", "No lower state came from starting with parallel or opposed spins."]}, "run_times": {"relaxation_and_ground_state": ["The learned potential PET-OMat, first guess at the structure, which DFT may not use (5 atoms): 8 s on 4 vCPUs (AMD EPYC).", "Our DFT code, r²SCAN single point, 9 runs: from 6 s (5 atoms, 144 k-points, spin-polarised) to 11 s (5 atoms, 972 k-points) on 4 vCPUs (AMD EPYC), summing to 67 s.", "Our DFT code, r²SCAN single point, 2 runs (10 atoms, spin-polarised, light settings): 6 s (288 k-points) and 7 s (250 k-points) on 16 vCPUs (AMD EPYC).", "Our DFT code, r²SCAN relaxation (5 atoms, 450 k-points, 6 steps): 13 s on 4 vCPUs (AMD EPYC).", "Our DFT code, r²SCAN single point with band energies (5 atoms, 450 k-points, bands at 231 k-points): 11 s on 4 vCPUs (AMD EPYC).", "Together these used 10 vCPU-minutes."]}}